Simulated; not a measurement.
{"material": "amorphous SiO₂/largely crystalline HfO₂ with an oxide layer of 50% Lu and 50% Nb", "family": "dipole layers between amorphous silica and largely crystalline hafnia", "design": {"dopant": "Nb", "codopant": "Lu", "share": 50}, "added_cations_1e14_per_cm2": {"Lu": 3.63, "Nb": 3.63}, "method": "Learned potentials made this structure. NEP89 quenched the two films, and PET-MAD relaxed them, and then, with every mass set to 25 u, melted the middle of the stack at 5000 K, held it at 3200 K for 4.5 ps, cooled it to 1400 K in 9 ps and then to 100 K, and relaxed it. r²SCAN at 500 eV (PAW, Γ point, dipole correction) then relaxed it for up to 12 steps, towards 0.12 eV/Å. Atoms tagged 0 stayed where the potentials put them, and those tagged 2 moved as one body. The undoped stacks' and crystalline oxides' values were calculated beforehand in the DFT code, with the same PAW files. A threshold shift is the vacuum step of a blank, which is the same stack with a layer of HfO₂, less this stack's.", "check_against_measurements": "This method missed its check: for six elements, differences between mean shifts were 0.32 V off, where 0.25 was allowed and predicting no change gives 0.44. That supports a large change's direction, and not its size. The other quantities are unchecked. No measured shift was compared for Lu. No measured shift was compared for Nb.", "limits": "There is no silicon channel, gate metal or fixed charge, and the layer was put at the interface by hand. The potentials have no explicit long-range electrostatics. PET-MAD's energies favour large dipoles more than r²SCAN's do, so it probably exaggerates differences between layers. The slab's free faces can set its gap. The melt's height is fixed by an assumed volume for each oxide, which the added thickness mostly repeats.", "note": "This is one small glass. Its step scatters from glass to glass by 0.6 to 1.2 V, depending on the layer, so only the mean of many is a prediction. A state's shares are as the DFT code divides it among the atoms, and another division would give other shares.", "zero_of_the_shifts": "The blank only adds HfO₂ to HfO₂, which should shift nothing, yet its vacuum step lies 0.26 ± 0.05 V from that of the stack with no layer, for an unknown cause. So the zero of these shifts is unsure by about that much, and those from the blank were mostly more negative than the measured ones.", "threshold_shift_of_all_cells_V": {"mean": 0.104, "standard_error": 0.074, "cells": 128, "mean_from_the_stack_with_no_layer": 0.369}, "r2SCAN": {"vacuum_step_hafnia_less_silica_eV": -2.091, "slab_gap_eV": 3.549, "highest_filled_state_shares": {"O": 0.91, "Si": 0.04, "Hf": 0.0, "Nb": 0.0, "Lu": 0.05}, "lowest_empty_state_shares": {"O": 0.32, "Si": 0.01, "Hf": 0.02, "Nb": 0.61, "Lu": 0.03}, "threshold_shift_V": 0.23, "largest_force_left_eV_per_angstrom": 0.11, "dopants": {"Lu": {"effective_coordination_number": 5.05, "oxygen_bond_angstrom": 2.191, "share_of_its_oxygens_on_Si": 0.55, "share_of_its_oxygens_on_Hf": 0.27}, "Nb": {"effective_coordination_number": 4.71, "oxygen_bond_angstrom": 1.918, "share_of_its_oxygens_on_Si": 0.28, "share_of_its_oxygens_on_Hf": 0.44}}, "Si_O_Si_bridges": 42, "oxygens_on_one_Si": 12, "O_O_bonds": 0}, "structure_from_the_learned_potentials": {"cell_angstrom": [10.5, 10.5, 29.0], "elements": "O O O O Si O Si O O O O O Si O O Si Si Si O Si Si O O O Si O Si O O Si O O O Si O O O O O Si Si O O Si O O O O O Si Si O O O O O O Si Si O Si O O O Si Si O O Si O O Si O Hf Hf O O O O O O O O O O O O Hf O O Hf Hf O O O Hf Hf O O Hf O Hf Hf O Hf Hf Hf Hf O O Hf O Hf O O O O O O O O O O Hf O O O O Hf Hf Hf Hf O O O O Hf O Hf O O Hf O O O O O O O O Nb O O O O Lu O O O Nb O Lu Lu Nb O Lu O Nb", "tags": "010011110010000101000110111100010010000011101100100010111111000110101101212112222211122112221222111211121121112222121111211121222112122222212111111111111111111111111111", "positions_angstrom": [[7.958, 3.794, 7.463], [5.886, 8.436, 9.928], [5.118, 6.359, 5.163], [9.864, 5.05, 5.912], [2.931, 9.624, 9.405], [0.993, 2.826, 9.695], [3.57, 4.956, 10.516], [6.34, 10.165, 12.041], [9.252, 0.925, 7.614], [0.346, 1.408, 5.481], [4.717, 4.234, 11.431], [6.62, 9.999, 7.477], [1.799, 3.466, 8.425], [5.679, 4.941, 7.252], [5.818, 0.955, 5.304], [9.892, 4.889, 13.727], [1.825, 1.175, 6.159], [4.682, 7.764, 10.842], [1.164, 7.209, 6.37], [4.845, 2.131, 5.854], [5.746, 4.946, 5.619], [6.393, 3.688, 9.5], [6.449, 2.278, 11.621], [1.703, 10.051, 6.164], [1.753, 1.809, 10.724], [7.808, 7.273, 12.53], [8.263, 6.091, 11.591], [7.321, 4.785, 11.667], [5.318, 7.782, 7.492], [0.31, 5.913, 6.944], [3.46, 8.271, 5.818], [2.298, 5.451, 11.364], [8.858, 8.914, 8.643], [5.643, 9.071, 8.426], [3.238, 8.598, 10.663], [2.117, 8.838, 8.243], [7.311, 4.863, 5.154], [4.976, 3.59, 5.102], [1.847, 2.175, 7.447], [2.095, 8.552, 6.644], [9.456, 7.507, 9.231], [10.185, 9.564, 12.759], [7.529, 0.605, 9.741], [9.296, 1.217, 5.985], [9.789, 5.656, 12.213], [3.173, 4.06, 9.167], [4.357, 10.012, 8.744], [9.771, 6.56, 7.969], [8.386, 6.598, 10.067], [6.4, 3.652, 7.936], [5.002, 7.804, 5.892], [8.697, 2.614, 5.409], [0.2, 7.801, 10.178], [8.28, 0.032, 5.435], [9.992, 0.112, 10.121], [8.536, 0.834, 12.188], [4.397, 6.34, 10.128], [8.86, 0.024, 8.942], [7.106, 0.848, 11.321], [0.109, 3.498, 13.673], [6.719, 10.214, 5.84], [3.318, 1.574, 5.581], [5.481, 2.404, 7.365], [0.669, 1.398, 11.914], [10.003, 0.315, 11.724], [8.514, 4.124, 5.966], [2.235, 0.462, 9.944], [6.064, 8.851, 5.215], [6.206, 3.773, 11.086], [7.44, 6.706, 16.622], [1.253, 4.799, 7.676], [4.836, 8.187, 14.037], [6.259, 2.365, 22.074], [8.824, 9.111, 19.659], [7.724, 2.363, 23.466], [1.41, 9.432, 18.635], [4.997, 4.071, 20.297], [1.006, 5.866, 22.077], [1.007, 9.37, 22.074], [1.009, 2.368, 22.083], [8.982, 9.378, 21.876], [3.77, 7.619, 23.833], [3.747, 2.314, 14.902], [10.16, 5.808, 18.222], [1.97, 5.753, 17.017], [6.576, 4.111, 23.896], [3.733, 9.38, 21.877], [5.742, 0.469, 18.337], [2.436, 7.254, 19.307], [3.769, 4.117, 23.843], [5.146, 7.614, 22.367], [7.729, 5.862, 23.465], [4.73, 7.629, 20.299], [1.332, 7.618, 23.886], [8.985, 2.366, 21.884], [5.14, 0.616, 22.366], [6.212, 3.767, 18.625], [2.281, 0.948, 19.637], [2.485, 4.261, 19.647], [10.39, 0.618, 22.368], [7.375, 9.77, 18.198], [3.533, 2.421, 19.816], [3.232, 9.213, 19.732], [6.582, 7.613, 23.892], [0.918, 4.191, 18.399], [8.962, 2.414, 19.767], [7.729, 9.367, 23.462], [1.198, 0.885, 17.822], [9.675, 0.533, 20.083], [9.435, 8.43, 17.791], [2.479, 5.866, 23.462], [6.256, 9.365, 22.077], [2.477, 2.367, 23.471], [9.016, 4.117, 23.84], [10.271, 2.46, 18.234], [1.325, 0.615, 23.895], [10.265, 4.098, 20.23], [0.194, 0.11, 16.281], [10.251, 7.659, 20.188], [4.722, 2.398, 18.115], [9.016, 0.615, 23.841], [7.671, 7.498, 19.836], [2.082, 2.852, 17.372], [3.908, 5.915, 19.707], [6.573, 0.616, 23.892], [7.775, 4.316, 19.72], [3.767, 0.618, 23.839], [1.328, 4.119, 23.898], [10.394, 7.618, 22.364], [8.895, 5.98, 19.827], [7.81, 8.622, 16.53], [10.393, 4.115, 22.372], [8.998, 9.123, 15.039], [8.983, 5.868, 21.88], [9.021, 7.619, 23.833], [3.736, 5.863, 21.88], [2.478, 9.37, 23.461], [3.734, 2.37, 21.885], [5.141, 4.112, 22.371], [5.425, 4.806, 15.186], [6.257, 5.861, 22.081], [0.841, 7.568, 18.027], [3.848, 7.187, 14.879], [6.331, 8.419, 14.73], [4.923, 7.703, 12.459], [4.472, 9.442, 18.315], [4.154, 9.67, 14.103], [1.543, 7.936, 13.729], [2.541, 4.749, 14.611], [7.353, 3.849, 16.943], [0.578, 9.547, 14.734], [2.85, 0.344, 16.754], [0.171, 5.959, 14.662], [2.826, 2.487, 11.671], [4.829, 5.202, 18.003], [3.674, 4.059, 16.334], [5.66, 0.489, 16.266], [1.718, 0.398, 14.234], [8.351, 4.8, 14.272], [2.012, 6.496, 15.091], [1.225, 8.157, 16.131], [7.791, 9.154, 13.2], [1.976, 2.618, 13.552], [4.009, 0.543, 15.391], [4.868, 0.736, 20.224], [1.121, 7.058, 11.799], [7.175, 1.904, 19.008], [7.117, 5.118, 15.65]]}, "structure_after_r2SCAN": {"cell_angstrom": [10.5, 10.5, 29.0], "elements": "O O O O Si O Si O O O O O Si O O Si Si Si O Si Si O O O Si O Si O O Si O O O Si O O O O O Si Si O O Si O O O O O Si Si O O O O O O Si Si O Si O O O Si Si O O Si O O Si O Hf Hf O O O O O O O O O O O O Hf O O Hf Hf O O O Hf Hf O O Hf O Hf Hf O Hf Hf Hf Hf O O Hf O Hf O O O O O O O O O O Hf O O O O Hf Hf Hf Hf O O O O Hf O Hf O O Hf O O O O O O O O Nb O O O O Lu O O O Nb O Lu Lu Nb O Lu O Nb", "tags": "010011110010000101000110111100010010000011101100100010111111000110101101212112222211122112221222111211121121112222121111211121222112122222212111111111111111111111111111", "positions_angstrom": [[7.958, 3.794, 7.463], [5.925, 8.424, 9.902], [5.118, 6.359, 5.163], [9.864, 5.05, 5.912], [2.95, 9.587, 9.405], [1.003, 2.82, 9.695], [3.574, 4.949, 10.479], [6.428, 10.131, 12.048], [9.252, 0.925, 7.614], [0.346, 1.408, 5.481], [4.683, 4.199, 11.413], [6.62, 9.999, 7.477], [1.799, 3.466, 8.425], [5.679, 4.941, 7.252], [5.818, 0.955, 5.304], [10.04, 4.724, 13.437], [1.825, 1.175, 6.159], [4.726, 7.713, 10.777], [1.164, 7.209, 6.37], [4.845, 2.131, 5.854], [5.746, 4.946, 5.619], [6.4, 3.652, 9.505], [6.504, 2.272, 11.657], [1.703, 10.051, 6.164], [1.792, 1.77, 10.662], [8.224, 7.193, 12.483], [8.303, 5.973, 11.467], [7.196, 4.832, 11.697], [5.318, 7.782, 7.492], [0.31, 5.913, 6.944], [3.46, 8.271, 5.818], [2.313, 5.448, 11.34], [8.858, 8.914, 8.643], [5.643, 9.071, 8.426], [3.307, 8.577, 10.653], [2.117, 8.838, 8.243], [7.311, 4.863, 5.154], [4.976, 3.59, 5.102], [1.847, 2.175, 7.447], [2.095, 8.552, 6.644], [9.404, 7.484, 9.224], [10.318, 9.532, 12.681], [7.561, 0.613, 9.752], [9.296, 1.217, 5.985], [9.779, 5.255, 11.868], [3.178, 4.049, 9.145], [4.357, 10.012, 8.744], [9.771, 6.56, 7.969], [8.28, 6.548, 9.965], [6.4, 3.652, 7.936], [5.002, 7.804, 5.892], [8.697, 2.614, 5.409], [0.107, 7.741, 10.229], [8.28, 0.032, 5.435], [10.03, 0.108, 10.08], [8.617, 0.798, 12.174], [4.418, 6.302, 10.056], [8.868, 0.021, 8.93], [7.16, 0.841, 11.335], [0.234, 3.343, 13.65], [6.719, 10.214, 5.84], [3.318, 1.574, 5.581], [5.481, 2.404, 7.365], [0.733, 1.388, 11.878], [10.08, 0.301, 11.674], [8.514, 4.124, 5.966], [2.214, 0.411, 9.903], [6.064, 8.851, 5.215], [6.176, 3.744, 11.082], [7.59, 6.562, 16.536], [1.253, 4.799, 7.676], [5.004, 8.053, 13.925], [6.442, 2.218, 21.834], [9.017, 8.976, 19.444], [7.907, 2.216, 23.227], [1.58, 9.25, 18.458], [5.179, 3.894, 20.056], [1.189, 5.718, 21.837], [1.189, 9.223, 21.834], [1.192, 2.221, 21.844], [9.165, 9.231, 21.636], [3.953, 7.472, 23.593], [3.902, 2.198, 14.795], [10.306, 5.644, 18.011], [2.104, 5.574, 16.818], [6.759, 3.964, 23.656], [3.916, 9.232, 21.638], [5.935, 0.314, 18.138], [2.638, 7.092, 19.082], [3.951, 3.97, 23.604], [5.329, 7.466, 22.127], [7.911, 5.715, 23.226], [4.933, 7.475, 20.071], [1.514, 7.471, 23.646], [9.167, 2.219, 21.645], [5.323, 0.468, 22.126], [6.419, 3.59, 18.411], [2.532, 0.709, 19.508], [2.648, 4.177, 19.545], [10.573, 0.471, 22.129], [7.577, 9.634, 18.038], [3.677, 2.304, 19.505], [3.433, 9.067, 19.51], [6.764, 7.466, 23.652], [1.116, 4.064, 18.248], [9.166, 2.274, 19.526], [7.912, 9.22, 23.223], [1.361, 0.694, 17.736], [9.937, 0.401, 19.826], [9.605, 8.262, 17.606], [2.661, 5.718, 23.223], [6.438, 9.218, 21.837], [2.66, 2.22, 23.231], [9.199, 3.97, 23.6], [10.474, 2.349, 17.991], [1.507, 0.468, 23.655], [10.451, 3.956, 20.008], [0.391, -0.05, 16.172], [10.435, 7.488, 19.96], [4.965, 2.231, 17.874], [9.198, 0.468, 23.601], [7.85, 7.38, 19.656], [2.435, 2.649, 17.51], [4.099, 5.771, 19.487], [6.756, 0.468, 23.652], [7.961, 4.158, 19.523], [3.949, 0.471, 23.6], [1.511, 3.972, 23.658], [10.576, 7.471, 22.124], [9.036, 5.848, 19.598], [7.969, 8.478, 16.384], [10.575, 3.968, 22.132], [9.167, 9.008, 14.928], [9.166, 5.721, 21.64], [9.203, 7.472, 23.593], [3.919, 5.716, 21.64], [2.66, 9.223, 23.221], [3.916, 2.223, 21.645], [5.323, 3.965, 22.131], [5.607, 4.662, 14.987], [6.44, 5.714, 21.841], [1.005, 7.384, 17.862], [4.04, 7.025, 14.782], [6.496, 8.248, 14.606], [5.091, 7.569, 12.365], [4.669, 9.278, 18.088], [4.281, 9.505, 14.004], [1.844, 7.977, 13.614], [2.68, 4.613, 14.496], [7.56, 3.707, 16.738], [0.759, 9.448, 14.589], [3.009, 0.196, 16.629], [0.477, 5.972, 13.952], [2.932, 2.392, 11.564], [5.027, 5.042, 17.789], [3.884, 3.948, 16.163], [5.83, 0.314, 16.067], [1.901, 0.314, 14.124], [8.601, 4.788, 14.191], [2.216, 6.408, 14.88], [1.319, 7.934, 15.948], [7.949, 9.081, 13.104], [2.14, 2.526, 13.461], [4.154, 0.408, 15.255], [5.086, 0.602, 19.991], [0.999, 6.938, 11.861], [7.403, 1.749, 18.776], [7.284, 5.016, 15.498]]}, "run_times": ["melt and quench of 2 cells with the learned potential PET-MAD, 64 runs (168 atoms): 2,389 to 7,216 s each on 4 vCPUs (AMD EPYC, Intel Xeon).", "r²SCAN relaxation, 128 runs (168 atoms): 129 to 948 s each on 16 vCPUs (AMD EPYC, Intel Xeon).", "HSE06 single point, 4 runs (168 atoms): 418 to 875 s each on 16 vCPUs (AMD EPYC, Intel Xeon)."]}